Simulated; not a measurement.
{"formula": "FeAsP", "space_group": "P2_1/c", "property": "Mössbauer parameters", "of": {"nucleus": "57Fe"}, "method": {"name": "r²SCAN", "program": "dft", "known_error": "In our tests its isomer shifts missed 37 measured ones by 0.07 mm/s on average, and its splittings were typically a quarter off, but far more in FeSi, FeP and FeSe and where d orbitals are nearly degenerate."}, "notes": ["The parameters are for atoms at rest. Velocities are for the γ ray of 14.41 keV. The splitting has the sign of eQVzz, for the excited level's tabulated quadrupole moment Q of +160 mb (Stone, IAEA, INDC(NDS)-0833, 2021).", "The isomer shift is against α-iron, at room temperature, from the density at the nucleus by a straight line that is fitted to the measured shifts of 37 sites.", "Where the asymmetry is near 1, the signs and Vzz's axis say little.", "The remaining notes are on the crystal's structure and ground state.", "r²SCAN puts the magnetic metals Cr, Fe and Co too low in energy beside many of their compounds, so one that has been made can seem unstable, most of all where that element is among its competing phases."], "values": {"sites": {"Fe": {"isomer_shift_mm_per_s": 0.14, "quadrupole_splitting_mm_per_s": 1.96, "Vzz_1e21_V_per_m2": 10.3, "asymmetry": 0.95, "Vzz_axis": "along a"}}}, "structure": {"cell": {"a": 5.595, "b": 5.799, "c": 5.807, "beta": 118.77}, "sites": [["Fe", "4e", 0.2399, 0.0064, 0.4917], ["As", "4e", 0.3353, 0.6311, 0.6659], ["P", "4e", 0.1592, 0.1372, 0.8147]], "relaxed_in": "r²SCAN", "starting_structure": "a calculated one from the Alexandria database"}, "ground_state": {"method": "r²SCAN", "program": "dft", "energy_above_hull_meV_per_atom": 33, "magnetic_order": "none"}, "notes_on_the_results": {"notes": ["By Löwdin's projections, Fe's d orbitals hold 7.06 electrons, and dxy + dx²−y² − (dxz + dyz)/2 − dz² is +0.26, with z along the axis of Vzz. These counts move charge from anions to cations, so they compare only between sites with like neighbours, and to about 0.03 electron. A positive imbalance makes Vzz more positive, but uneven p orbitals, which aren't counted, often outweigh it.", "The remaining notes are on the crystal's structure and ground state.", "At its size, the gap in r²SCAN is typically 20 to 40% too narrow, by our tests, and can be under half the real one."]}, "run_times": {"this_property": ["r²SCAN single point with electric field gradients (12 atoms, 240 k-points): 20 s on 4 vCPUs (AMD EPYC).", "r²SCAN single point (12 atoms, 240 k-points): 34 s on 4 vCPUs (AMD EPYC).", "Together these used 3.6 vCPU-minutes."]}}